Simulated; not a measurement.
{"formula": "K2CeMnO4", "space_group": "P2/m", "property": "magnetic ordering temperature, exchange couplings and magnons", "method": {"name": "r²SCAN+U (U = 1 eV on Ce and 1.7 eV on Mn) fit to collinear orders' energies, with a classical Monte Carlo", "program": "The DFT code and UppASD 6.0.2", "known_error": "On oxides and fluorides with a U it was mostly too low, and came within a quarter of the measured ordering temperature for 7 of 9 in our first test but only 1 of 11 in a second, where it gave 0.1 to 2 times the measured one, and it was far too high for a ferromagnetic iodide."}, "notes": ["These values belong to the calculated collinear order, which may well not be the real one, and another order would have others.", "The couplings are from the energies of collinear orders, with the relaxed crystal held. 20 runs were made, in cells of up to 32 atoms. The k-meshes have 24 to 48 points.", "The model leaves out anisotropy, which can hold a collinear order against a small gain.", "The Curie–Weiss temperature is much rougher than an ordering temperature, and can have the wrong sign where couplings compete.", "A coupling's neighbours are the number of such pairs that an atom of its first site has, on average.", "With the same couplings, quantum spins S would have mean-field and Curie–Weiss temperatures (S + 1)/S times as large as these classical ones.", "With a U the couplings and magnons may still be too strong. Classical spins order too low, which can hide that in the temperature.", "The remaining notes are on the crystal's structure and ground state.", "In our tests on oxides of divalent Mn or Ni, the gap in r²SCAN with a U was mostly too narrow, by up to 1.8 eV.", "r²SCAN+U can choose the wrong magnetic order, or give one to a crystal that really has none."], "structure": {"cell": {"a": 5.725, "b": 3.518, "c": 6.457, "beta": 107.45}, "sites": [["K", "1a", 0, 0, 0], ["K", "1e", 0.5, 0.5, 0], ["Ce", "1f", 0, 0.5, 0.5], ["Mn", "1g", 0.5, 0, 0.5], ["O", "2m", 0.2295, 0, 0.6899], ["O", "2n", 0.2634, 0.5, 0.3134]], "relaxed_in": "r²SCAN+U (U = 1 eV on Ce and 1.7 eV on Mn)", "starting_structure": "a calculated one from the Alexandria database"}, "values": {"neel_temperature_K": null, "mean_field_temperature_K": null, "curie_weiss_temperature_K": 5.2, "model_keeps_the_order": false, "magnon_bandwidth_meV": null, "mean_spins_with_what_they_induce_μB": {"Mn": 5.0}, "chief_couplings": [{"pair": "Mn–Mn", "distance_Å": 3.52, "neighbours": 2, "spins": "parallel", "J_meV": 1.19}, {"pair": "Mn–Mn", "distance_Å": 5.72, "neighbours": 2, "spins": "opposed", "J_meV": -0.09}, {"pair": "Mn–Mn", "distance_Å": 6.72, "neighbours": 4, "spins": "opposed", "J_meV": -0.16}, {"pair": "Mn–Mn", "distance_Å": 7.04, "neighbours": 2, "spins": "parallel", "J_meV": -0.08}, {"pair": "Mn–Mn", "distance_Å": 7.23, "neighbours": 2, "spins": "parallel", "J_meV": -0.02}]}, "ground_state": {"method": "r²SCAN+U", "program": "dft", "energy_above_hull_meV_per_atom": 50, "magnetic_order": "antiferromagnetic"}, "notes_on_the_results": {"notes": ["They are fitted to E = −Σ J e·e over pairs of unit vectors, so a positive J favours parallel spins. There are 7 couplings, out to 7.4 Å, which take in those of longer bonds. Of the couplings, 2 are too small to tell from none, and taken as none. The fit misses the energies by 0.02 meV per spin, where those energies span 3.1 meV per spin.", "All of one atom's couplings add up to: Mn +2.99 meV. In such a sum each counts as positive where it favours this order. In the model, parallel spins lie 0.82 meV per spin above this order, with the structure held.", "Cooled in UppASD, the model ends in another collinear order, 0.04 meV per spin below this order. That gain is 2.6% of the cooled state's energy. In that state the Mn–Mn pairs at 7.23 Å that are parallel in this order have a mean cosine of −1.00.", "In a classical Monte Carlo (UppASD) the cooled state orders at 5.9 K, against 12 K in mean field. Since that state isn't the collinear order that was calculated, neither of its temperatures is given as a value."]}, "run_times": {"this_property": ["r²SCAN+U single point, 14 runs (16 atoms, spin-polarised): from 18 s to 50 s (both of those: 40 k-points) on 4 vCPUs, summing to 8.5 min.", "r²SCAN+U single point, 6 runs (32 atoms, 24 k-points, spin-polarised): 18 to 34 s each on 16 vCPUs (Intel Xeon), summing to 2.4 min.", "UppASD, classical Heisenberg Monte Carlo temperature scan with the model's ground state (2 spins and 12 couplings per cell, supercells of some thousands of spins): 23 s on 16 vCPUs (AMD EPYC).", "Together these used 79 vCPU-minutes."]}}